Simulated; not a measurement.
{"formula": "Pd5Al", "space_group": "Pnma", "property": "electron–phonon coupling and superconductivity", "method": {"name": "Harmonic phonons and their coupling to the electrons by linear response in PBEsol, without spin–orbit coupling, and then the isotropic Eliashberg equations, with an assumed μ* of 0.13, the conventional value (arXiv:cond-mat/9604124), which we take at the phonons' root mean square energy", "program": "dft", "known_error": "In our tests on 33 superconductors, which were without spin–orbit coupling, it missed the measured transition temperatures by a factor of about two on average, and 19 values of λ that are inferred from experiment by a factor of 1.4."}, "notes": ["The mesh of phonons stands for a supercell 11 Å wide. The electrons' smearing of 0.4 eV, with which the phonons were calculated, can hide a weak charge-density wave. For the sums over the Fermi surface, the phonons and their coupling were interpolated onto a much denser mesh.", "A transition temperature of zero means that none was found down to 0.1 K.", "It's in PBEsol since the DFT code's linear response in r²SCAN, as we've set it up, could have outlasted the time that we give a run."], "values": {"electron_phonon_coupling_lambda": 0.18, "lambda_by_the_element_that_moves": {"Pd": 0.17, "Al": 0.01}, "three_lowest_branches_share_of_lambda_percent": 9, "most_strongly_coupled_share_of_the_zone_that_gives_half_of_lambda_percent": 44, "superconducting_temperature_K": 0.0, "superconducting_temperature_at_other_mu_star_K": {"0.10": 0, "0.16": 0}, "superconducting_temperature_anisotropic_K": 0.0, "sommerfeld_coefficient_with_phonon_enhancement_mJ_per_K2_per_mol_of_formula_units": 10, "states_of_both_spins_at_fermi_level_per_eV_per_atom": 0.61, "plasma_energy_eV": 4.5, "root_mean_square_fermi_speed_1e6_m_per_s": 0.43, "coupling_weighted_logarithmic_mean_phonon_energy_meV": 15, "coupling_weighted_root_mean_square_phonon_energy_meV": 17, "lambda_times_mean_square_phonon_energy_meV2": 55, "phonon_energy_below_which_half_of_lambda_lies_meV": 15, "highest_phonon_energy_meV": 39}, "structure": {"cell": {"a": 10.805, "b": 3.992, "c": 8.139}, "sites": [["Pd", "4c", 0.0432, 0.25, 0.2179], ["Pd", "4c", 0.0696, 0.25, 0.5718], ["Pd", "4c", 0.297, 0.25, 0.2152], ["Pd", "4c", 0.3157, 0.25, 0.8854], ["Pd", "4c", 0.336, 0.25, 0.5444], ["Al", "4c", 0.0795, 0.25, 0.8862]], "relaxed_in": "r²SCAN", "starting_structure": "a calculated one from the Materials Project"}, "ground_state": {"method": "r²SCAN", "program": "dft", "energy_above_hull_meV_per_atom": 0, "magnetic_order": "none"}, "notes_on_the_results": {"notes": ["The values aren't for the structure given, but for the one to which it relaxes again in PBEsol, where its volume is 2.1% smaller.", "With an eighth of the points on the mesh for the Fermi surface, λ comes out within 1%. The density of states on the mesh for the Fermi surface is 7% above the converged one, so λ is probably about as much too high. The figure that is given for the states at the Fermi level is the converged one, and not the mesh's. There were 2 runs, in which the phonons' mesh, the k-points and the Fermi surface's mesh stood for supercells of the following widths. At 11, 34 and 91 Å, the Fermi surface wasn't well resolved, and λ was 0.18. The run at 11, 34 and 136 Å gave this result. The phonons' own mesh wasn't refined. At q = (0, 0, 0.5), q = (0, 0.5, 0.5), q = (0.5, 0, 0), q = (0.5, 0, 0.5), q = (0.5, 0.5, 0) and q = (0.5, 0.5, 0.5) in the reciprocal axes of the cell that is given, where a distortion would double the primitive cell, the phonons are merely interpolated, so an instability there could be missed."]}, "run_times": {"this_property": ["PBEsol single point (24 atoms, 36 k-points): 16 s on 4 vCPUs (AMD EPYC).", "PBEsol single point (24 atoms, 264 k-points): 18 s on 16 vCPUs (AMD EPYC).", "PBEsol relaxation (24 atoms, 120 k-points, 6 steps): 20 s on 16 vCPUs (AMD EPYC).", "PBEsol DFPT electron–phonon coupling with its ground state, Boltzmann resistivity and Eliashberg equations, 2 runs (24 atoms, 108 k-points, 4-point q-mesh): 2.8 h (2,048-point fine k- and q-mesh) and 4.3 h (6,912-point fine k- and q-mesh) on 60 vCPUs (Intel Xeon).", "Together these used 425 vCPU-hours."]}}